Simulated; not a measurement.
{"formula": "Hf2SnC", "space_group": "P6_3/mmc", "property": "relaxed structure and ground state", "method": {"name": "optB88-vdW", "program": "VASP 6.6.1", "in_general": "The crystal is relaxed with density functional theory in VASP, a plane-wave PAW code, using optB88-vdW, a nonlocal van der Waals functional, with spin. DFT starts from a learned potential's guess (PET-MAD or PET-OMat) where that lies near the starting structure, and from the starting structure too where the guess goes far. A few collinear magnetic orders are tried wherever a moment survives, and the relaxation keeps the starting symmetry unless such an order lowers it. All this is at 0 K, for perfectly ordered crystals, without zero-point energy, spin–orbit coupling or a Hubbard U. VASP gives the energies, forces and stresses, and our own optimiser moves the atoms and the cell, with the stress corrected for the finite cutoff."}, "structure": {"cell": {"a": 3.349, "c": 14.379}, "sites": [["Hf", "4f", "1/3", "2/3", 0.585], ["Sn", "2c", "1/3", "2/3", 0.25], ["C", "2a", 0, 0, 0]], "relaxed_in": "optB88-vdW", "starting_structure": "a calculated one from the Materials Project", "before_relaxation": {"space_group": "P6_3/mmc", "cell": {"a": 3.327, "c": 14.416}, "sites": [["Hf", "4f", "1/3", "2/3", 0.5844], ["Sn", "2c", "1/3", "2/3", 0.25], ["C", "2a", 0, 0, 0]]}}, "values": {"volume_Å3_per_atom": 17.46, "density_g_per_cm3": 11.6, "formation_energy_eV_per_atom": -0.787, "band_gap_eV": 0.0, "magnetic_order": "none"}, "notes_on_the_results": {"notes": ["Relaxed Hf₂SnC: space group P6_3/mmc, 8 atoms in the primitive cell, 17.46 Å³ per atom, 11.60 g/cm³", "Neighbours: Hf has 3 C at 2.29 Å, 3 Sn at 3.06 Å and 9 Hf (3 at 3.12 and 6 at 3.35 Å). Sn has 6 Hf at 3.06 Å and 6 Sn at 3.35 Å [anticuboctahedron]. C has 6 Hf at 2.29 Å [CHf₆ octahedron, angles 86 to 94°].", "Formation energy: −0.787 eV per atom, from hcp Hf (space group P6_3/mmc), grey Sn (space group Fd-3m) and graphite (space group P6_3/mmc).", "Magnetism: no moments. No lower state came from starting with parallel spins.", "Band gap (optB88-vdW): none, so it is a metal. The density of states at the Fermi level, averaged over about 0.1 eV, is 0.38 per eV per atom."]}, "run_times": {"this_calculation": ["VASP, optB88-vdW single point, 4 runs (8 atoms): from 43 s (300 k-points, light settings) to 73 s (432 k-points) on 16 vCPUs, summing to 4.0 min.", "The learned potential PET-OMat, finite-difference Hessian to precondition DFT's relaxation, 2 runs (8 atoms): 9 to 11 s each on 4 vCPUs (AMD EPYC).", "VASP, optB88-vdW relaxation, 2 runs (8 atoms): 2.2 min (162 k-points, 3 steps) and 3.9 min (432 k-points, 4 steps) on 16 vCPUs.", "VASP, optB88-vdW single point with band energies (8 atoms, 432 k-points, bands at 96 k-points): 1.9 min on 16 vCPUs (AMD EPYC).", "Together these used 3.2 vCPU-hours."]}}